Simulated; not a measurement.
{"formula": "Y2Ir3PdGe4", "space_group": "P-4m2", "property": "Bader charges", "method": {"name": "r²SCAN, with Bader's analysis of the density", "program": "our DFT code", "known_error": "In our tests on over 100 crystals, our DFT code's and VASP's mean charges of an element differed by 0.01 e in the median, and by about 0.3 e at most, in perchlorates, where our DFT code's match a calculation with all the electrons."}, "notes": ["Sites are numbered by element in the order of the structure's list, and are given only where an element's atoms differ by 0.05 e or more.", "A Bader charge is not an oxidation state: in a salt it's usually smaller, and in an alloy it also counts how the atoms share the space.", "Our own script averages the atoms' charges, and gives any maximum of the density on a bond between two like atoms of a non-metal or metalloid to those atoms.", "Electrons between the atoms, as in an electride, count as an atom's unless the density has a maximum there.", "The values leave out spin–orbit coupling."], "values": {"mean_charges_e": {"Y": 1.82, "Ir": -1.35, "Pd": -0.51, "Ge": 0.23}, "charges_of_unlike_sites_e": {"Ir1": -1.01, "Ir2": -1.51, "Ge1": 0.31, "Ge2": 0.31, "Ge3": 0.15}, "mean_basin_volumes_Å3": {"Y": 15.3, "Ir": 23.2, "Pd": 18.6, "Ge": 15.0}}, "structure": {"cell": {"a": 4.199, "c": 10.14}, "sites": [["Y", "2g", 0, 0.5, 0.2582], ["Ir", "1a", 0, 0, 0], ["Ir", "2g", 0, 0.5, 0.6283], ["Pd", "1b", 0.5, 0.5, 0], ["Ge", "1c", 0.5, 0.5, 0.5], ["Ge", "1d", 0, 0, 0.5], ["Ge", "2g", 0, 0.5, 0.8645]], "relaxed_in": "r²SCAN", "starting_structure": "a calculated one from the Alexandria database"}, "ground_state": {"method": "r²SCAN", "program": "our DFT code", "energy_above_hull_meV_per_atom": 28, "magnetic_order": "none"}, "run_times": {"this_property": ["Our DFT code, r²SCAN single point with Bader charges (10 atoms, 486 k-points): 46 s on 4 vCPUs (AMD EPYC)."]}}